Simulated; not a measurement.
{"formula": "CaZn2Si2", "space_group": "I4/mmm", "property": "surface energy and work function", "of": {"face": "(1 0 3)", "termination": "Zn, with Si at 0.25 Å beneath it as cut"}, "method": {"name": "r²SCAN on a slab", "program": "dft", "known_error": "In our r²SCAN tests, work functions were 0.2 eV too low on average and up to 0.7 (37 faces of 16 crystals), and five elements' mean surface energies within 21% of measurement; compounds' are untested."}, "notes": ["The surface stress is rough: in our test on one face of a metal, it went from 0.8 to 1.9 N/m with the mesh and the thickness.", "The slab is bare and stoichiometric. A learned potential (PET-OMat) chose its cut and starting positions, from which r²SCAN relaxed it. A reconstruction may have been missed, and no other thickness was tried."], "structure": {"cell": {"a": 4.204, "c": 10.121}, "sites": [["Ca", "2a", 0, 0, 0], ["Zn", "4d", 0, 0.5, 0.25], ["Si", "4e", 0, 0, 0.3844]], "relaxed_in": "r²SCAN", "starting_structure": "a calculated one from the Materials Project", "slab": {"atoms": 30, "thickness_A": 15.8, "surface_cell": {"a": 4.2, "b": 8.35, "gamma": 104.6}}}, "values": {"surface_energy_J_per_m2": 0.72, "work_function_eV": 4.08, "tensile_surface_stress_averaged_over_directions_N_per_m": 2.4, "outer_atoms_move_out_from_slab_middle_A": {"Zn": -0.28}}, "ground_state": {"method": "r²SCAN", "program": "dft", "energy_above_hull_meV_per_atom": 10, "magnetic_order": "none"}, "notes_on_the_results": {"notes": ["The cut breaks 17.6 Ca–Zn (3.29 Å), 11.8 Ca–Si (3.19 Å), 5.9 Zn–Si (2.50 Å), 5.9 Zn–Zn (2.97 Å) and 2.9 Si–Si (2.34 Å) bonds per nm², for the two new faces together."]}, "run_times": {"this_property": ["The learned potential PET-OMat, first guess at the structure, which DFT may not use (5 atoms): 9 s on 4 vCPUs (AMD EPYC).", "The learned potential PET-OMat, screening and relaxations of candidate slabs, 3 runs (at most 112 atoms): from 35 s (1 face) to 2.4 min (12 faces) on 16 vCPUs, summing to 3.8 min.", "r²SCAN relaxation in a fixed cell, 4 runs (cell with vacuum, 5 steps): from 31 s to 59 s (both of those: 30 atoms, 45 k-points) on 16 vCPUs (AMD EPYC), summing to 2.9 min.", "r²SCAN single point, 6 runs: from 16 s (10 atoms, 1,183 k-points) to 66 s (30 atoms, 91 k-points, cell with vacuum) on 16 vCPUs (AMD EPYC), summing to 3.8 min.", "r²SCAN single point, 2 runs (5 atoms): 45 s (2,873 k-points) and 64 s (2,275 k-points) on 4 vCPUs (AMD EPYC).", "Together these used 2.9 vCPU-hours.", "These runs were for 4 cuts of its faces together."]}}